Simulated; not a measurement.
{"formula": "Bi2InSe4", "space_group": "R-3m", "property": "phonon-limited electrical resistivity", "method": {"name": "Harmonic phonons and their coupling to the electrons by linear response in PBEsol, with spin–orbit coupling, and then the Boltzmann equation, whose result our own script scales to the converged plasma energy", "program": "dft", "known_error": "In our tests on 16 heavy metals it gave 0.6 to 1.3 times the measured resistivities, and typically 0.85 times."}, "notes": ["The mesh of phonons stands for a supercell 21 Å wide. The electrons' smearing of 0.4 eV, with which the phonons were calculated, can hide a weak charge-density wave. For the sums over the Fermi surface, the phonons and their coupling were interpolated onto a much denser mesh.", "The resistivity that is given without an axis is the inverse of the conductivity's mean over directions, the mean free path is a mean too, and the plasma energy a root mean square.", "In our tests on 19 superconductors, which were without spin–orbit coupling, λ in PBEsol missed the value inferred from experiment by a factor of 1.4 on average.", "It's in PBEsol since we don't run r²SCAN's linear response with spin–orbit coupling."], "caution": "Some of these results are doubtful; see the notes after them.", "structure": {"cell": {"a": 4.154, "c": 38.913}, "sites": [["Bi", "6c", 0, 0, 0.4261], ["In", "3a", 0, 0, 0], ["Se", "6c", 0, 0, 0.1322], ["Se", "6c", 0, 0, 0.2917]], "relaxed_in": "r²SCAN+rVV10", "starting_structure": "a calculated one from the Alexandria database"}, "values": {"resistivity_300K_microohm_cm": 270, "resistivity_by_axis_300K_microohm_cm": {"a": 280, "c": 250}, "resistivity_rise_300K_percent_per_K": 0.34, "resistivity_77K_microohm_cm": 61, "resistivity_of_8nm_wire_along_best_of_three_axes_300K_microohm_cm": 270, "current_weighted_mean_free_path_300K_nm": 0.77, "drude_lifetime_300K_fs": 1.6, "electronic_thermal_conductivity_by_wiedemann_franz_300K_W_per_m_K": 2.7, "plasma_energy_eV": 3.4, "plasma_energy_by_axis_eV": {"a": 3.3, "c": 3.5}, "root_mean_square_fermi_speed_1e6_m_per_s": 0.38, "states_of_both_spins_at_fermi_level_per_eV_per_atom": 0.8, "electron_phonon_coupling_lambda": 2.56, "transport_electron_phonon_coupling": 2.63, "phonon_energy_below_which_half_of_the_transport_coupling_lies_meV": 7.3, "phonon_energy_below_which_half_of_the_resistivity_at_77K_lies_meV": 7.1}, "ground_state": {"method": "r²SCAN+rVV10", "program": "dft", "energy_above_hull_meV_per_atom": 65, "magnetic_order": "none"}, "notes_on_the_results": {"notes": ["A separate calculation in r²SCAN, without spin–orbit coupling, found an imaginary harmonic phonon, of 7.0i meV. So the crystal may distort, or its softest phonons may depend much on the method or the meshes, and these values may be well off.", "The values aren't for the structure given, but for the one to which it relaxes again in PBEsol without dispersion forces or spin–orbit coupling, where its volume is 2.8% smaller, its cell's proportions change by 2% and its atoms move by up to 0.11 Å.", "In μΩ cm, the resistivity is 1207 times the transport coupling, λ_tr, over the square of the plasma energy in eV, times 0.99 for how fully 300 K excites the phonons, and times 0.98 for the rest: the current favours the states that scatter least, and the bands change within kT of the Fermi level. The rise with temperature and the value at 77 K are by Ziman's formula, which at 77 K lay 10 to 80% above the full Boltzmann equation in our tests.", "The mean free path is so short that a real crystal's resistivity would begin to saturate, below the value given. The wire is a square one along c, the best of three directions at right angles, whose walls scatter every electron diffusely. Wires in other directions may differ: in our two tests on cubic metals, they gave up to 7% more in NiAl, and about twice as much in ReO₃.", "The mean free path isn't scaled to the converged plasma energy, and its convergence with the mesh for the Fermi surface wasn't checked. With an eighth of the points on the mesh for the Fermi surface, the resistivity comes out within 1%, and the wire's differs by under 1%. The full mesh's density of states is within 3% of the converged one. There were 2 runs, in which the phonons' mesh, the k-points and the Fermi surface's mesh stood for supercells of the following widths. At 16, 32 and 95 Å, the softest phonons depended much on their interpolation, and λ was 2.57. The run at 21, 42 and 126 Å gave this result. At q = (0, 0, 1.5) and q = (0.5, 0, 0.5) in the reciprocal axes of the cell that is given, where a distortion would double the primitive cell, the phonons are merely interpolated, so an instability there could be missed.", "Its λ is over 1.3, and one so large is often overstated. In our test, three compounds with one got about two to three times the λ that measurements give. The resistivity rises with λ. The Fermi level lies on a narrow peak, where the density of states is 64% above its mean over about 0.2 eV either way. The smeared phonons don't feel that peak, and scattering would wash it out, so λ may be too high."]}, "run_times": {"this_property": ["PBEsol single point (7 atoms, 64 k-points): 5 s on 4 vCPUs (Intel Xeon).", "PBEsol relaxation (7 atoms, 256 k-points, 6 steps): 20 s on 4 vCPUs (Intel Xeon).", "PBEsol relaxation (7 atoms, 675 k-points, 6 steps): 9 s on 16 vCPUs (AMD EPYC).", "PBEsol+SOC DFPT electron–phonon coupling with its ground state, Boltzmann resistivity and Eliashberg equations, 2 runs (7 atoms): 46 min (128 k-points, 16-point q-mesh, 3,456-point fine k- and q-mesh) and 2.5 h (392 k-points, 49-point q-mesh, 10,584-point fine k- and q-mesh) on 60 vCPUs (Intel Xeon).", "Together these used 194 vCPU-hours."]}}